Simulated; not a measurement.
{"formula": "Na3Ca2PaO6", "space_group": "C2/m", "property": "relaxed structure and formation energy", "method": {"name": "r²SCAN", "program": "dft", "known_error": "On compounds of Pa to Cm in our tests, with or without rVV10, it missed over 50 measured formation enthalpies by 0.07 to 0.08 eV per atom and 147 volumes by 2.2% on average. Its competing phases and elements may have used any of our builds. Put on one zero, their energies agreed within 0.13 meV per atom in nine of ten, but about one magnetic run in fifty ended in another state."}, "notes": ["A learned potential took the relaxation's first steps, and DFT finished it. No distortion of lower symmetry was looked for, except any that an order of spins or orbitals brings, so the crystal may be unstable against one.", "The values with spin–orbit coupling rest on a further run, with no atom moved. All the others leave it out. With Pa to Cm we haven't tested the coupling's effect on the formation energy against measurement, and it can differ much between functionals and between programs.", "The hull is built from a list of measured and predicted phases of these elements, in the same method. Most of those were relaxed by a learned potential and then loosely by DFT, which in a few left the potential's cell as it was.", "In our tests the cohesive energies of Th to Cm missed by up to 1 eV per atom.", "A label such as Na1 counts that element's sites, in the structure's order.", "The formation energy is relative to bcc Na, fcc Ca, tetragonal Pa and O₂ molecules.", "Our list of phases has no other structure of this formula, so none was compared.", "Few compounds of Pa have been made, so a missing competing phase is likelier than usual.", "Protactinium has no stable isotope, so this crystal is radioactive.", "Where empty 5f levels set the gap, that in r²SCAN can be far narrower than a hybrid functional's, and we haven't tested it against measurement.", "With spin–orbit coupling a gap in r²SCAN is usually too narrow, so it needn't be nearer the real one than the gap without."], "structure": {"cell": {"a": 5.944, "b": 10.291, "c": 5.83, "beta": 109.97}, "sites": [["Na", "2a", 0, 0, 0], ["Na", "4g", 0, 0.3283, 0], ["Ca", "4h", 0, 0.1665, 0.5], ["Pa", "2d", 0, 0.5, 0.5], ["O", "4i", 0.2609, 0, 0.7131], ["O", "8j", 0.2284, 0.344, 0.7179]], "relaxed_in": "r²SCAN", "before_relaxation": {"source": "a calculated one from the Alexandria database", "space_group": "C2/m", "cell": {"a": 5.997, "b": 10.379, "c": 5.92, "beta": 109.92}, "sites": [["Na", "2a", 0, 0, 0], ["Na", "4g", 0, 0.3295, 0], ["Ca", "4h", 0, 0.1666, 0.5], ["Pa", "2d", 0, 0.5, 0.5], ["O", "4i", 0.2615, 0, 0.7105], ["O", "8j", 0.2273, 0.3446, 0.7159]]}}, "values": {"formation_energy_eV_per_atom": -2.916, "energy_above_hull_meV_per_atom": 0, "cohesive_energy_eV_per_atom": 5.48, "band_gap_eV": 3.89, "gap_is_direct": true, "least_direct_gap_eV": 3.89, "density_g_per_cm3": 4.72, "volume_Å3_per_atom": 13.97, "magnetic_order": "none", "formation_energy_with_spin_orbit_eV_per_atom": -2.925, "band_gap_with_spin_orbit_eV": 3.64, "least_direct_gap_with_spin_orbit_eV": 3.64, "dimensions_of_bonding": 3, "is_polar": false, "nearest_neighbours_Å": {"Pa–O": 2.18, "Ca–O": 2.36, "Na–O": 2.46}, "neighbours": {"Na1": "6 O (4 at 2.46 and 2 at 2.64 Å) [NaO₆ octahedron, angles 81 to 99°]", "Na2": "6 O (2 at 2.47, 2 at 2.51 and 2 at 2.58 Å) [NaO₆ octahedron, angles 80 to 96°]", "Ca": "6 O (2 at 2.36 and 4 at 2.37 Å) [CaO₆ octahedron, angles 79 to 97°]", "Pa": "6 O (2 at 2.18 and 4 at 2.20 Å) [PaO₆ octahedron, angles 86 to 94°]", "O1": "1 Pa at 2.18 Å, 2 Ca at 2.36 Å and 3 Na (2 at 2.51 and 1 at 2.64 Å)", "O2": "1 Pa at 2.20 Å, 2 Ca at 2.37 Å and 3 Na (1 at 2.46, 1 at 2.47 and 1 at 2.58 Å)"}, "shortest_distances_of_other_pairs_Å": {"Na–Ca": 3.36, "Na–Na": 3.38, "Na–Pa": 3.38, "Ca–Ca": 3.43, "Ca–Pa": 3.43}, "lowest_mixture_of_other_formulas": [{"formula": "Na3PaO4", "space_group": "Fmmm", "share_of_atoms": 0.667, "formation_energy_eV_per_atom": -2.733, "structure_is_by_analogy": true}, {"formula": "CaO", "space_group": "Fm-3m", "share_of_atoms": 0.333, "formation_energy_eV_per_atom": -3.219, "structure_is_from": "the Materials Project"}], "energy_above_that_mixture_meV_per_atom": -20}, "notes_on_the_results": {"notes": ["Through its 6 O, each Na shares edges with 6 Na, 4 Ca and 2 Pa, and corners with 4 Ca and 2 Pa. Through its 6 O, Ca shares edges with 6 Na, 3 Ca and 3 Pa, and corners with 6 Na. Through its 6 O, Pa shares edges with 6 Na and 6 Ca, and corners with 6 Na.", "The relaxed crystal is itself among the listed phases, one from Alexandria.", "No moments survive from a start with parallel spins.", "The band gap is direct, at the zone-boundary point k = (0, 1, 0.5). Here k is in the reciprocal axes of the conventional cell."]}, "run_times": {"relaxation_and_ground_state": ["The learned potential PET-MAD, first guess at the structure, which DFT may not use (12 atoms): 15 s on 4 vCPUs (Intel Xeon).", "r²SCAN single point, 3 runs (12 atoms): from 6 s (36 k-points) to 21 s (294 k-points) on 4 vCPUs, summing to 40 s.", "r²SCAN relaxation (12 atoms, 4×4×4 k-mesh, 5 steps): 13 s on 4 vCPUs (AMD EPYC).", "r²SCAN single point with band energies (12 atoms, 4×4×4 k-mesh, bands at 96 k-points): 13 s on 16 vCPUs (AMD EPYC).", "r²SCAN single point with band energies (12 atoms, 4×4×4 k-mesh, bands at 12 k-points): 9 s on 4 vCPUs (Intel Xeon).", "r²SCAN+SOC single point with band energies, 2 runs (12 atoms, 36 k-points): 8 s (bands at 10 k-points) and 9 s (with a search for the band edges over many further k-points) on 16 vCPUs (AMD EPYC).", "Together these used 13 vCPU-minutes."]}}